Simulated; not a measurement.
{"defect": "C in place of Ga", "passivant": "H", "place": "6.1 Å into the GaN from interface 2, the N face, (000-1), of GaN under SiO₂", "stack": "SiO₂ on the polar faces of GaN", "series": ["H beside C on the Ga site of GaN in a stack of SiO₂ on the polar faces of GaN, by its depth at interface 1, the Ga face, (0001), of GaN under SiO₂"], "model": "The clean cell has 266 atoms and is 11.5 × 11.5 Å in the plane. It repeats 12 Å of GaN and 13 Å of amorphous SiO₂, with no vacuum. In the plane the GaN has r²SCAN's lattice constant (a = 3.184 Å). The film is one small, fully bonded network of about 2.3 g/cm³, which stands in for the glass. Interface 1 has 12 Ga–O bonds to the film. Interface 2 has seven N–Si and four N–Ga bonds to the film, with four Ga atoms in the film beside it. Both faces' bonding was chosen by counting electrons, to fill every bond and to offset the crystal's polarisation. The cell has one threefold Ga atom and three threefold O atoms. The cell is one of 48 networks that were annealed by switching bonds under a model of springs, with six H atoms on chosen sorts of site. The learned potential PET-MAD relaxed the lowest, and r²SCAN chose among eight for a low energy, a clean gap, a small field in the channel and a usual density. The cell was aged until 47 anneals and pushes with PET-MAD proposed nothing that r²SCAN put 0.01 eV lower. r²SCAN then relaxed its atoms and its period. A real interface has many local structures, and this is only one.", "method": "Plane-wave PAW DFT in our DFT code, with waves that fade out about a cutoff of 510 eV and end at 561, the one k-point (¼, ¼, ¼) and 0.01 eV of Gaussian smearing. The meta-GGA r²SCAN and the screened hybrid HSE06 each relaxed all the atoms, at a fixed lattice. The learned potential PET-MAD, which knows no charge, relaxed 52 starts of the bare defect and 86 with the passivant, and proposed their forms. Rough neutral single points, and then the relaxed states' orbitals, suggested which charges could be stable with the Fermi level between about -0.2 and 3.5 eV on HSE06's scale below. No charge past ±4 was tried, nor past ±2 in a cell that differs from the clean one only by an O atom or an added H. r²SCAN relaxed the likeliest forms, and any that were built by rule, with the charge +3, +2, +1, 0 or −1 when bare and +4, +3, +2, +1, 0, −1 or −2 with the passivant. In each charge that the bare defect or the passivated one held, it also relaxed any new form among the lowest two that another learned potential found from those forms and 32 or more distortions. For the bare and the passivated defect that search had two rounds, whose starts and forms are counted together, repeats included. The second had more and other distortions, and handed up to twice as many forms to r²SCAN. Since the first binding energies suggested that the two cells had settled differently, each was then also started from the other's stable states, with the passivant taken out or put in as ions. HSE06 relaxed the lowest of them, and further starts. Each charge's lowest state was then solved again with a free spin and a search for lower electronic states. A charge counts only if it stays at the defect, and its periodic images are removed by this study's own solution of Komsa and Pasquarello's model for layered dielectrics. The single points are only of the charges that HSE06 holds. So small a cell can't show a shallow level. A layer's band edges are calculated apart, in the same functional on a k-mesh, and lined up by the potential at its inner atoms. They are the bulk material's, and lack a thin layer's confinement, though a monolayer's are those of the lone sheet. A crystal's have r²SCAN's shift from spin–orbit coupling, which nothing else has, and a glass's lie in the tails of its bands. No energy has vibrations or temperature.", "known_errors": "Against 10 measured activation energies of H₂'s reaction with dangling bonds and of the H's loss, with zero-point terms, HSE06 was 0.35 eV off on average (16% of their size). That missed our marks, but beat predicting no change between like cases. The others' mean misses were: HISS 0.36 eV (17%), r²SCAN 0.39 eV (18%). At the Si and Ge of a channel, its barriers counted from H₂ in the gas were on average 0.33 eV too low (21%), and its energies to free an H atom 0.48 eV too high (18%). Some of the measured barriers count from H₂ dissolved in the oxide, which could move that first error by 0.1 eV (6%) either way. Those are all in Si, SiGe, SiC or SiO₂, and no other material's, passivant's or step's energy was checked. r²SCAN's anharmonic X–H stretches were on average 2.6% from 12 measured ones, some of them on free surfaces. That failed our check, as it did no better between like cases than predicting no change. Against 10 measured levels of dangling bonds at Si and SiC under SiO₂, HSE06 was 0.58 eV off on average (28% of the gap). That failed our check, as it did no better between like cases than predicting no change. On Si its +1/0 levels were on average 0.31 eV too low (28%), and its 0/−1 levels 0.13 eV too high (12%). On SiC those of a C adatom over a second-layer C, which may not be the measured centre, were 2.01 eV too high (62%). On the hollow site, which was tried afterwards, its +1/0 level was 0.43 eV too low (13%), and its 0/−1 level 0.92 eV too high (28%). Against 46 measured levels of main-group defects in bulk crystals, placed in the middle of such stacks' channels, HSE06 gave a value for 43, and was 0.13 eV off on average (7% of the gap). That missed our marks, but beat predicting no change between like cases. Against 24 measured levels of transition metals placed likewise, HSE06 was 0.18 eV off on average (13% of the gap). That passed our check. Against 9 measured levels in insulators, which are less surely assigned, HSE06 gave a value for 7, and was 0.54 eV off on average (8% of the insulator's calculated gap), mostly too low. That missed our marks, but beat predicting no change between like cases. Against 36 measured valence offsets at insulators, HSE06 was 0.73 eV off on average (36% of their size), mostly too low. That missed our marks, but beat predicting no change between like cases. HSE06's isotropic hyperfine couplings were a median of 22% from 9 measured ones. That missed our marks, but beat predicting no change between like cases. This stack's HSE06 barrier for holes from GaN into amorphous SiO₂, at its (0001) face, is 1.16 eV (53%) under the median of 4 laboratories' measurements, which span 1.4 eV. This stack's HSE06 barrier for holes from GaN into amorphous SiO₂, at its (000-1) face, is 1.60 eV (60%) under the median of 2 laboratories' measurements, which span 1.1 eV. This stack's HSE06 barrier for electrons from GaN into amorphous SiO₂, at its (0001) face, is 0.31 eV (11%) over one laboratory's measurement. This stack's HSE06 barrier for electrons from GaN into amorphous SiO₂, at its (000-1) face, is 1.10 eV (52%) over one laboratory's measurement. A 4×4 k-mesh moved r²SCAN's formation energies of seven defects by up to 0.03 eV (about 1%) in a stack on Si that is 12 Å wide, and a Si vacancy's by 0.18 eV (about 5%) in one of 11 Å. The search for forms had one round unless the method says two, and it can miss a lower one, above all in a glass. After one round, a harder search put some charge over 0.1 eV lower in r²SCAN in 18 of 70 random defects, by 0.55 eV on average (19% of those formation energies) and up to 1.3. After two, a third round did so in 8 of 50 others, by 0.47 eV on average (23% of those formation energies) and up to 1.0. A state with fewer than two unpaired electrons had our DFT code's light search for lower electronic states, and its standard one lowered none of 180 such states. In 139 defects, VASP's r²SCAN levels on the same structures differed by 0.02 eV on average (0.8% of the first layer's HSE06 gap). In 73 cases drawn at random, a wider search from another seed found a passivated form over 0.1 eV lower in r²SCAN for 21, by up to 3.44 eV (74% of its binding energy). In 69 cases, VASP's r²SCAN binding energy on the same structures differed by 0.03 eV on average (0.5%).", "notes": ["In HSE06's charge +2 and +1 the passivant isn't bonded to C267, as it is in the rest. A level between the two sorts moves the passivant, which may have a barrier.", "The lone interstitial: In HSE06's charge +1 it brings the new bonds N8–Ga53 and N68–H267. In HSE06's charge −1 it brings the new bonds Ga48–H267, Ga55–H267 and Ga58–H267."], "conventions": "Edges, levels and orbitals count from each functional's own valence edge of GaN, where that layer comes nearest to the bare defect, though a lone interstitial inside that layer counts from the edge at its own place. A built-in field makes that edge vary with depth, which moves any energy that changes the charge. A binding energy is what it takes to remove the passivant, and a reaction energy is negative where passivation gives energy off. An energy at an edge or at mid-gap has the Fermi level there in GaN, and each defect in its lowest held charge. Atoms keep their numbers in the clean stack, added ones follow those, and z runs across the layers. Each near atom is at its periodic image nearest the defect, so a bond may cross the cell's edge. An IAO charge is an atom's charge in our DFT code's intrinsic atomic orbitals.", "band_edges_eV": {"HSE06": {"GaN": {"valence": 0.0, "conduction": 3.21}, "amorphous SiO₂": {"valence": -1.08, "conduction": 6.39}}, "HISS": {"GaN": {"valence": 0.0, "conduction": 4.06}, "amorphous SiO₂": {"valence": -1.3, "conduction": 7.24}}, "TASK": {"GaN": {"valence": 0.0, "conduction": 3.11}, "amorphous SiO₂": {"valence": -0.92, "conduction": 7.57}}, "r²SCAN": {"GaN": {"valence": 0.0, "conduction": 2.36}, "amorphous SiO₂": {"valence": -0.77, "conduction": 5.6}}, "G₀W₀ from HSE06, in the bulk crystal, on HSE06's scale, with no like correction to the defect's levels": {"known_error": "G₀W₀'s edges aren't shown to be better than the hybrids'. It has no vertex terms or vibrations, its gap of Si is 1.41 eV, or 26% over the 1.12 measured at room temperature, and a start from r²SCAN made seven crystals' gaps 6 to 15% narrower.", "GaN": {"valence": -0.8, "conduction": 3.11}}}, "binding_energy_eV": {"against a free H atom": {"with both in charge +2": {"HSE06": 4.42, "HISS": 4.43, "r²SCAN": 4.34}, "with both in charge +1": {"HSE06": 2.51, "HISS": 2.59, "r²SCAN": 2.65}, "with both in charge 0": {"HSE06": 3.63, "HISS": 3.69, "r²SCAN": 3.57}, "at the valence edge": {"HSE06": 4.42, "HISS": 4.43, "r²SCAN": 4.2}, "at mid-gap": {"HSE06": 3.06, "HISS": 3.04, "r²SCAN": 3.02}, "at the conduction edge": {"HSE06": 3.63, "HISS": 3.69, "r²SCAN": 3.47}}, "against interstitial H, as found at one place 4.8 Å into the GaN": {"at the valence edge, where HSE06 gives that the charge +1": {"HSE06": 1.47, "r²SCAN": 1.77}, "at mid-gap, where HSE06 gives that the charge +1": {"HSE06": 1.71, "r²SCAN": 1.77}, "at the conduction edge, where HSE06 gives that the charge −1": {"HSE06": 3.13, "r²SCAN": 3.12}}}, "effect on the gap of GaN": {"bare, it has a deep level in the gap; with the passivant, it has a deep level in the gap": ["HSE06", "HISS", "TASK"], "bare, it has the charge +1 across the gap, as a fixed charge or an ionised donor; with the passivant, it has a deep level in the gap": ["r²SCAN"]}, "lowest_held_charges_as_the_Fermi_level_rises_through_that_gap": {"bare": {"HSE06": ["+2", "+1", "0"], "HISS": ["+2", "+1", "0"], "TASK": ["+2", "+1", "0"], "r²SCAN": ["+1"]}, "passivated": {"HSE06": ["+2", "0"], "HISS": ["+2", "0"], "TASK": ["+2", "0"], "r²SCAN": ["+2", "0"]}}, "charge_transition_levels_eV": {"bare": {"+2/+1": {"HSE06": 0.25, "HISS": 0.64, "TASK": 0.01, "r²SCAN": -0.15}, "+1/0": {"HSE06": 3.2, "HISS": 3.58, "TASK": 2.53, "r²SCAN": 2.46}}, "passivated": {"+2/+1, which are never the lowest together in HSE06": {"HSE06": 2.16, "HISS": 2.48, "TASK": 1.79, "r²SCAN": 1.55}, "+2/0": {"HSE06": 2.11, "HISS": 2.48, "TASK": 1.72, "r²SCAN": 1.54}, "+1/0, which are never the lowest together in HSE06": {"HSE06": 2.07, "HISS": 2.48, "TASK": 1.65, "r²SCAN": 1.54}}}, "agreement_of_the_functionals": {"spread_of_the_binding_energy_at_mid-gap": "0.04 eV, or 1% of HSE06's binding energy", "all_give_the_reaction_with_the_elements_one_sign": true}, "bare_at_mid-gap_in_HSE06": [{"charge": "+1", "net_spin_moment_mu_B": 0, "atoms": [{"atom": "C267", "bonds_angstrom": {"N74": 1.549, "N73": 1.556, "N71": 1.565, "N102": 1.585}, "bond_angles_degrees": [109.2, 109.3, 109.5, 109.6, 109.6, 109.7], "iao_charge": 0.45}], "new_bonds_angstrom": {"N71–C267": 1.57, "N73–C267": 1.56, "N74–C267": 1.55, "N102–C267": 1.59}, "largest_move_of_a_host_atom_angstrom": {"within 5 Å": 0.4, "beyond": 0.08}, "included_correction_for_periodic_images_eV": 0.08}], "passivated_in_HSE06": [{"charge": "+2", "net_spin_moment_mu_B": 0, "atoms": [{"atom": "C267", "bonds_angstrom": {"N74": 1.403, "N73": 1.409, "N71": 1.41}, "bond_angles_degrees": [119.7, 119.8, 120.1], "iao_charge": 0.44}, {"atom": "H268", "bonds_angstrom": {"N102": 1.007}, "iao_charge": 0.28}], "new_bonds_angstrom": {"N71–C267": 1.41, "N73–C267": 1.41, "N74–C267": 1.4, "N102–H268": 1.01}, "largest_move_of_a_host_atom_angstrom": {"within 5 Å": 0.43, "beyond": 0.07}, "localised_orbitals": [{"eV": 2.74, "spin": "both", "filling": 0.0, "share_on_the_near_atoms": 0.76, "largest_shares": {"C267": 0.3, "N74": 0.07, "N73": 0.06, "N71": 0.06}}], "included_correction_for_periodic_images_eV": 0.28, "near_atoms_angstrom": {"C267": [0.01, 0.01, -0.81], "H268": [-0.01, 0.0, 1.07], "N74": [0.35, 1.37, -0.84], "N71": [-1.35, -0.38, -0.86], "N73": [1.02, -0.97, -0.86], "N102": [0.01, 0.02, 2.08], "Ga84": [-2.99, 0.79, -0.16], "Ga86": [0.8, -2.99, -0.14], "Ga79": [-0.9, 2.98, -0.17], "Ga83": [-2.13, -2.27, -0.16], "Ga89": [3.04, -0.2], "Ga90": [2.24, 2.21, -0.19], "Ga119": [0.5, 1.84, 2.52], "Ga118": [1.36, -1.29, 2.55], "Ga116": [-1.77, -0.53, 2.57], "Ga59": [0.45, 1.75, -2.92], "Ga58": [1.3, -1.26, -2.95], "Ga56": [-1.74, -0.48, -2.98], "N42": [0.01, 0.0, -3.59]}}, {"charge": "+1", "net_spin_moment_mu_B": 1, "atoms": [{"atom": "C267", "bonds_angstrom": {"N74": 1.479, "N73": 1.48, "N71": 1.483}, "bond_angles_degrees": [117.5, 117.8, 117.9], "iao_charge": 0.23}, {"atom": "H268", "bonds_angstrom": {"N102": 1.038}, "iao_charge": 0.27}], "new_bonds_angstrom": {"N71–C267": 1.48, "N73–C267": 1.48, "N74–C267": 1.48, "N102–H268": 1.04}, "largest_move_of_a_host_atom_angstrom": {"within 5 Å": 0.38, "beyond": 0.06}, "hirshfeld_spins": {"C267": 0.46}, "hyperfine_couplings_MHz": [{"atom": "C267", "isotope": "C-13", "isotropic": 196.0, "principal_values": [127.5, 127.6, 333.0]}, {"atom": "H268", "isotope": "H-1", "isotropic": -31.5, "principal_values": [-64.6, -64.6, 34.8]}, {"atom": "N102", "isotope": "N-14", "isotropic": 18.9, "principal_values": [14.7, 14.7, 27.3]}, {"atom": "N74", "isotope": "N-14", "isotropic": 2.9, "principal_values": [0.3, 0.5, 7.9]}], "localised_orbitals": [{"eV": 1.3, "spin": "up", "filling": 1.0, "share_on_the_near_atoms": 0.84, "largest_shares": {"C267": 0.32, "N74": 0.09, "N73": 0.08, "N71": 0.08}}, {"eV": 3.66, "spin": "down", "filling": 0.0, "share_on_the_near_atoms": 0.72, "largest_shares": {"C267": 0.29, "H268": 0.08, "N102": 0.05}}], "included_correction_for_periodic_images_eV": 0.08}, {"charge": "0", "net_spin_moment_mu_B": 0, "atoms": [{"atom": "C267", "bonds_angstrom": {"H268": 1.086, "N74": 1.541, "N73": 1.545, "N71": 1.55}, "bond_angles_degrees": [104.1, 104.2, 104.4, 114.0, 114.2, 114.3], "iao_charge": 0.15}, {"atom": "H268", "bonds_angstrom": {"C267": 1.086}, "iao_charge": 0.21}], "new_bonds_angstrom": {"N71–C267": 1.55, "N73–C267": 1.54, "N74–C267": 1.54, "C267–H268": 1.09}, "largest_move_of_a_host_atom_angstrom": {"within 5 Å": 0.46, "beyond": 0.11}, "localised_orbitals": [{"eV": 0.98, "spin": "both", "filling": 1.0, "largest_shares": {"N102": 0.47, "H268": 0.09, "C267": 0.07}}], "included_correction_for_periodic_images_eV": -0.01}], "hydrogen's_vibrations_in_r²SCAN": {"charge": "+2", "stretches_with_only_that_bond's_atoms_moving_per_cm": [{"bond": "N102–H268", "length_angstrom": 1.01, "with_H": {"harmonic": 3554, "anharmonic_fundamental": 3392}, "with_D": {"harmonic": 2597, "anharmonic_fundamental": 2510}}], "harmonic_modes_of_its_H_with_all_other_atoms_held_per_cm": [818, 839, 3451], "their_zero_point_energy_eV": {"H": 0.317, "D": 0.224}}, "higher_forms_with_the_passivant": {"charge +2": {"r²SCAN": [{"eV_higher": 0.06, "net_spin_moment_mu_B": 0, "new_bonds_angstrom": {"N71–C267": 1.43, "N73–H268": 1.01, "N74–C267": 1.42, "N102–C267": 1.38}, "broken_bonds_angstrom": {"N102–Ga118": 2.52}}, {"eV_higher": 0.91, "net_spin_moment_mu_B": 0, "new_bonds_angstrom": {"N71–C267": 1.25, "N74–C267": 1.24, "N102–H268": 1.02}, "broken_bonds_angstrom": {"N71–Ga83": 2.38, "N74–Ga90": 2.46}}, {"eV_higher": 1.74, "net_spin_moment_mu_B": 0, "new_bonds_angstrom": {"N71–C267": 1.54, "N73–C267": 1.52, "N74–C267": 1.57, "N102–C267": 1.59, "N102–H268": 1.01}, "broken_bonds_angstrom": {"N102–Ga119": 2.89}}, {"eV_higher": 1.88, "net_spin_moment_mu_B": 0, "new_bonds_angstrom": {"Ga27–O255": 1.94, "Ga27–H268": 1.93, "N42–H268": 1.01, "N71–C267": 1.59, "N73–C267": 1.58, "N74–C267": 1.57, "N102–C267": 1.57, "O172–Si192": 1.89}, "broken_bonds_angstrom": {"Ga27–N42": 2.91}}, {"eV_higher": 2.16, "net_spin_moment_mu_B": 0, "new_bonds_angstrom": {"N71–C267": 1.56, "N73–C267": 1.56, "N74–C267": 1.56, "N102–C267": 1.62, "N105–H268": 1.01, "Ga114–H268": 1.86}, "broken_bonds_angstrom": {"N105–Ga114": 2.71}}, {"eV_higher": 2.25, "net_spin_moment_mu_B": 0, "new_bonds_angstrom": {"N71–C267": 1.57, "N72–H268": 1.03, "N73–C267": 1.55, "N74–C267": 1.57, "N102–C267": 1.6}}]}, "charge +1": {"r²SCAN": [{"eV_higher": 0.16, "net_spin_moment_mu_B": 1, "new_bonds_angstrom": {"N71–C267": 1.49, "N73–H268": 1.04, "N74–C267": 1.48, "N102–C267": 1.49}}, {"eV_higher": 1.21, "net_spin_moment_mu_B": 1, "new_bonds_angstrom": {"N71–C267": 1.34, "N74–C267": 1.34, "N102–H268": 1.02}}, {"eV_higher": 2.85, "net_spin_moment_mu_B": 1, "new_bonds_angstrom": {"N68–H268": 1.03, "N71–C267": 1.48, "N73–C267": 1.49, "N74–C267": 1.48}}, {"eV_higher": 3.31, "net_spin_moment_mu_B": 1, "new_bonds_angstrom": {"N42–H268": 1.05, "N71–C267": 1.49, "N73–C267": 1.49, "N74–C267": 1.49}}]}, "charge 0": {"r²SCAN": [{"eV_higher": 0.22, "net_spin_moment_mu_B": 0, "new_bonds_angstrom": {"N73–C267": 1.55, "N74–C267": 1.54, "N102–C267": 1.57, "C267–H268": 1.08}}, {"eV_higher": 1.22, "net_spin_moment_mu_B": 0, "new_bonds_angstrom": {"N73–C267": 1.56, "N74–C267": 1.55, "N102–C267": 1.55, "C267–H268": 1.08}}]}}, "charges_tried_and_not_held_with_the_passivant": {"HSE06": {"+4": "the charge or a change of bonds went elsewhere in the stack"}, "r²SCAN": {"+4": "a hole lay in the stack's own filled states, wholly or in part", "−2": "an electron lay in the stack's own empty states, wholly or in part"}}, "run_times": ["r²SCAN relaxation in our DFT code, 28 runs (266 to 267 atoms): 59 to 561 s each on 16 vCPUs (AMD EPYC, Intel Xeon).", "search of the defect's forms with the learned potential PET-MAD, 6 runs (266 to 267 atoms): 246 to 942 s each on 16 vCPUs (AMD EPYC).", "r²SCAN single point with a search for lower states in our DFT code, 4 runs (266 to 267 atoms): 203 to 272 s each on 16 vCPUs (AMD EPYC).", "r²SCAN rough single points on the proposed forms in our DFT code, 22 runs (266 to 267 atoms): 89 to 324 s each on 16 vCPUs (AMD EPYC, AMD EPYC 9755, Intel Xeon 6975P-C, Intel Xeon Platinum 8375C).", "r²SCAN relaxation in our DFT code, 72 runs (266 to 267 atoms): 11 to 43 s each on one H100.", "relaxations with a learned potential, and not DFT, 17 runs (266 to 267 atoms): 4 to 18 s each on one shared H100.", "r²SCAN single point with a search for lower states in our DFT code, 6 runs (266 to 267 atoms): 15 to 23 s each on one H100.", "HSE06 relaxation in our DFT code (266 atoms): 371 s on 16 vCPUs (AMD EPYC).", "HSE06 single point with a search for lower states in our DFT code, 3 runs (266 to 267 atoms): 37 to 42 s each on one H200.", "HSE06 relaxation in our DFT code, 16 runs (266 to 267 atoms): 17 to 84 s each on one H100.", "HSE06 single point with a search for lower states in our DFT code, 7 runs (266 to 267 atoms): 42 to 52 s each on one H100.", "HISS single point with a search for lower states in our DFT code, 6 runs (266 to 267 atoms): 54 to 70 s each on one H100.", "HISS single point with a search for lower states in our DFT code (266 atoms): 93 s on one H200.", "TASK single point with a search for lower states in our DFT code, 6 runs (266 to 267 atoms): 13 to 23 s each on one H100.", "TASK single point with a search for lower states in our DFT code (266 atoms): 142 s on 16 vCPUs (AMD EPYC).", "r²SCAN displacements of hydrogen in our DFT code (267 atoms): 741 s on 16 vCPUs (Intel Xeon 6975P-C).", "HSE06 relaxation in our DFT code, 4 runs (267 atoms): 19 to 29 s each on one H200."]}